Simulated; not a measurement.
{"formula": "Sc2Ti2SbAs", "space_group": "I4mm", "property": "magnetic ground state among collinear orders", "method": {"name": "r²SCAN", "program": "dft", "known_error": "On metals with no moment on V to Ni or in an f shell in our tests, it told rightly whether a magnet has a net moment or is an antiferromagnet in 4 of 7, gave moments to 7 of 18 that have no magnetic order, and made weak magnets' moments several times too large. Its competing phases and elements may have used any of our builds. Put on one zero, their energies agreed within 0.13 meV per atom in nine of ten, but about one magnetic run in fifty ended in another state."}, "notes": ["The moments are spins alone, and a site's is that within a sphere whose radius is about 0.4 of its atom's shortest bond.", "A label such as Sc1 counts that element's sites, in the structure's order.", "The values with spin–orbit coupling rest on a further run, with no atom moved and the spins started along c. All the others leave it out.", "r²SCAN can give a metal moments that are too large, or that the real one lacks, and can choose the wrong order."], "caution": "Some of these results are doubtful; see the notes after them.", "structure": {"cell": {"a": 3.936, "c": 15.083}, "sites": [["Sc", "2a", 0, 0, 0], ["Sc", "2a", 0, 0, 0.3526], ["Ti", "4b", 0, 0.5, 0.1659], ["Sb", "2a", 0, 0, 0.8053], ["As", "2a", 0, 0, 0.5385]], "relaxed_in": "r²SCAN", "starting_structure": "a calculated one from the Open Quantum Materials Database"}, "values": {"magnetic_order": "antiferromagnetic", "kind_of_order_is_decided_in_this_method": true, "net_moment_μB_per_formula_unit": 0.0, "site_moments_μB": {"Sc1": [0.06, -0.06, 0.0], "Sc2": [0.04, -0.04, 0.0], "Ti": [0.7, -0.7]}, "with_spin_orbit": {"sizes_of_spin_moments_μB": {"Ti": 0.71}}, "without_it_on_the_same_k_points": {"sizes_of_spin_moments_μB": {"Ti": 0.71}}, "list_of_orders": [{"order": "the ground state's order (spins opposed in half of the Ti–Ti pairs at 2.78 Å, all of the bridged Ti–Ti pairs at 3.94 Å, none of the other Ti–Ti pairs at 3.94 Å and half of the Ti–Ti pairs at 7.54 Å)", "energy_meV_per_magnetic_atom": -22}, {"order": "spins opposed in half of the Ti–Ti pairs at 2.78 Å, none of the bridged Ti–Ti pairs at 3.94 Å, all of the other Ti–Ti pairs at 3.94 Å and half of the Ti–Ti pairs at 7.54 Å", "energy_meV_per_magnetic_atom": -19.3}, {"order": "spins opposed in 1/4 of the Ti–Ti pairs at 2.78 Å, half of the bridged Ti–Ti pairs at 3.94 Å, half of the other Ti–Ti pairs at 3.94 Å and half of the Ti–Ti pairs at 7.54 Å", "energy_meV_per_magnetic_atom": -16.5}, {"order": "parallel spins", "energy_meV_per_magnetic_atom": 0}]}, "ground_state": {"method": "r²SCAN", "program": "dft", "energy_above_hull_meV_per_atom": 33}, "notes_on_the_results": {"notes": ["By their coarse meshes of k-points, the list's energies can be several meV off.", "Spins are opposed in half of the Ti–Ti pairs at 2.78 Å and in half at 3.94 Å.", "This is the lowest state found from 11 collinear starts. The list's distances and energies, per Ti, are from rougher runs with fewer k-points, on the structure relaxed from parallel spins. With the two compared states relaxed and with the full k-points, this state lies 27 meV per Ti below parallel spins. The list leaves out further states, from −16.1 up.", "In its magnetic order, a distortion shifts atoms by up to 0.03 Å, which is averaged out in the structure that is given."]}}